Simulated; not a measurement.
{"formula": "SrIn2S4", "space_group": "Cccm", "property": "band gap under pressure", "method": {"name": "r²SCAN+rVV10, from cells of slightly less and more volume with the shape and atoms relaxed, at 0 K", "program": "dft", "known_error": "In our tests of r²SCAN on nine mostly stiff crystals without moments, the gap's dE/d ln V was on average 1.0 eV from the measured one and its dE/dP 7 meV per GPa, though a soft crystal's error per GPa can be many times that."}, "notes": ["The remaining notes are on the crystal's structure and ground state.", "The gap in r²SCAN+rVV10 is typically 20 to 30% too narrow, by our tests."], "structure": {"cell": {"a": 6.543, "b": 10.41, "c": 10.543}, "sites": [["Sr", "4a", 0, 0, 0.25], ["In", "8l", 0.0034, 0.2772, 0], ["S", "8k", 0.25, 0.25, 0.1774], ["S", "8l", 0.2176, 0.9262, 0]], "relaxed_in": "r²SCAN+rVV10", "starting_structure": "a calculated one from the Open Quantum Materials Database"}, "values": {"gap_slope_with_pressure_meV_per_GPa": 30.1, "gap_slope_with_log_volume_eV": -1.13, "least_direct_gap_slope_with_log_volume_eV": -1.3, "hydrostatic_bulk_modulus_GPa": 37.6}, "ground_state": {"method": "r²SCAN+rVV10", "program": "dft", "energy_above_hull_meV_per_atom": 16, "band_gap_eV": 2.7, "magnetic_order": "none"}, "notes_on_the_results": {"notes": ["With 2% less and more volume (steps of 0.02 in ln V), and the shape and atoms relaxed, the pressure changes by +0.79 and −0.71 GPa, which is a bulk modulus of 37.6 GPa. Each 1% of volume changes a by 0.17%, b by 0.46% and c by 0.37%.", "The r²SCAN+rVV10 gap changes by +22 meV when squeezed and by −23 meV when stretched, so dE/d ln V is −1.13 eV and dE/dP is 30.1 meV per GPa.", "The least direct gap changes by +26 meV when squeezed and by −26 meV when stretched, so its dE/d ln V is −1.30 eV and its dE/dP is 34.7 meV per GPa.", "The remaining notes are on the crystal's structure and ground state.", "The crystal lies 16 meV per atom above another structure of this formula, a measured one (COD 8104369) in space group Fddd."]}, "run_times": {"this_property": ["r²SCAN+rVV10 relaxation in a fixed cell, 6 runs (14 atoms, 108 k-points): from 9 s (1 step) to 23 s (4 steps) on 16 vCPUs (AMD EPYC), summing to 88 s.", "r²SCAN+rVV10 single point with band energies (14 atoms, 32 k-points, bands at 24 k-points): 15 s on 4 vCPUs (AMD EPYC).", "r²SCAN+rVV10 single point with band energies, 2 runs (14 atoms, 32 k-points, bands at 24 k-points): 4 to 9 s each on 16 vCPUs (AMD EPYC).", "Together these used 28 vCPU-minutes."]}}